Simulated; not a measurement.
{"formula": "RaYb2CoO5", "space_group": "Immm", "property": "electric field gradients and quadrupole couplings", "method": {"name": "r²SCAN+U (U = 2.3 eV on Co)", "program": "dft", "known_error": "In our tests on 74 crystals, none a known magnet or with a U, 83 quadrupole couplings lay typically 10% from the measured ones, but small ones can be far off, and in four salts with nearly degenerate d orbitals Fe's Mössbauer splittings were mostly 1.6 to 3 times too large."}, "notes": ["The gradients are for atoms at rest. Vzz is the tensor's principal value of largest size. A coupling is the size of eQVzz/h, for the isotope's tabulated quadrupole moment Q (Stone, IAEA, INDC(NDS)-0833, 2021). A site's number counts its element's sites in the structure's order.", "Spin–orbit coupling is left out, which can move the gradients at and beside Yb. In our tests it moved some heavy elements' by next to nothing, and Bi's in Bi₂Se₃ by over half.", "We haven't compared a gradient at Ra with measurement, so the known error doesn't cover it.", "The remaining notes are on the crystal's structure and ground state.", "Nearly all the compounds of Ra from which the hull is built are copies of like elements' compounds, so a missing competing phase is likelier than usual.", "r²SCAN binds trivalent Yb too weakly, by about 0.6 eV for each Yb atom beyond its usual error, and divalent YbCl₂ by 0.4, in our tests against measurement. It also puts Yb's filled 4f levels too high, which narrows the gap of a compound of divalent Yb or closes it.", "Beside the open 4f shell of trivalent Ce, Eu or Yb, the gap in r²SCAN+U usually opens at the 4f levels, and was 4 to 8 times too narrow in our tests on five oxides.", "r²SCAN+U can choose the wrong magnetic order, or give one to a crystal that really has none."], "caution": "Some of these results are doubtful; see the notes after them.", "values": {"sites": {"Ra": {"Vzz_1e21_V_per_m2": -28.0, "asymmetry": 0.27}, "Yb": {"Vzz_1e21_V_per_m2": null}, "Co": {"Vzz_1e21_V_per_m2": 12.9, "asymmetry": 0.24, "Vzz_axis": "along b", "isotope": "59Co", "quadrupole_coupling_size_MHz": 131, "highest_NQR_line_MHz": 27.8}, "O1": {"Vzz_1e21_V_per_m2": 3.79, "asymmetry": 0.81, "isotope": "17O", "quadrupole_coupling_size_MHz": 2.35, "highest_NQR_line_MHz": 0.64}, "O2": {"Vzz_1e21_V_per_m2": 1.43, "asymmetry": 0.7, "isotope": "17O", "quadrupole_coupling_size_MHz": 0.882, "highest_NQR_line_MHz": 0.245}}}, "structure": {"cell": {"a": 3.754, "b": 5.772, "c": 11.39}, "sites": [["Ra", "2a", 0, 0, 0], ["Yb", "4j", 0.5, 0, 0.2957], ["Co", "2c", 0.5, 0.5, 0], ["O", "2d", 0.5, 0, 0.5], ["O", "8l", 0, 0.2372, 0.3466]], "relaxed_in": "r²SCAN+U (U = 2.3 eV on Co)", "starting_structure": "a guess, made by putting other elements into another crystal's structure, with its cell estimated from like compounds, by learned potentials and a fit to DFT's volumes"}, "ground_state": {"method": "r²SCAN+U", "program": "dft", "energy_above_hull_meV_per_atom": 17, "magnetic_order": "antiferromagnetic"}, "notes_on_the_results": {"notes": ["In 10²¹ V/m², Vzz comes out as −9.1 (asymmetry 0.84) at Yb. That isn't given as a value, since the f shell may be partly filled, and this calculation can't be relied on for which of its orbitals are filled.", "By Löwdin's projections, Co's d orbitals hold 7.26 electrons, and dxy + dx²−y² − (dxz + dyz)/2 − dz² is +0.17, with z along the axis of Vzz. These counts move charge from anions to cations, so they compare only between sites with like neighbours, and to about 0.03 electron. A positive imbalance makes Vzz more positive, but uneven p orbitals, which aren't counted, often outweigh it.", "The gradients are those of the magnetic state, whose order, uneven filling of the orbitals or slight distortion can give a site a gradient or an asymmetry that the structure's symmetry forbids. Where it makes a site's atoms differ, the largest is given. Vzz runs from +0.95 to +1.43 at O2. An NQR line leaves out the hyperfine field of that order, which would split it.", "Where the asymmetry is near 1, Vzz's sign and axis say little.", "The remaining notes are on the crystal's structure and ground state.", "The crystal lies 17 meV per atom above another structure of this formula, one built by analogy with a form of BaYb₂CoO₅, in space group Pnma.", "The electrons with a U may settle in several states, and this is the lowest that a search found in this cell."]}, "run_times": {"this_property": ["r²SCAN+U single point with electric field gradients (18 atoms, 180 k-points, spin-polarised): 3.3 min on 16 vCPUs (Intel Xeon).", "r²SCAN+U single point (18 atoms, 180 k-points, spin-polarised): 2.9 min on 16 vCPUs (Intel Xeon).", "Together these used 99 vCPU-minutes."]}}